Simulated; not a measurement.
{"formula": "Li5WBr8", "space_group": "Cmmm", "property": "band gap", "method": {"name": "HSE06, without phonons or spin–orbit coupling", "program": "dft", "known_error": "In our one test on a magnet of a 4d or 5d metal HSE06's gap was about 2 eV wider than the measured one, and in 44 magnetic insulators of 3d metals it missed by 0.7 eV on average."}, "notes": ["Whether the gap is direct is judged in the zone of the magnetic cell, which is twice as large as the crystal's primitive cell and folds its bands.", "Excitations within a partly filled d shell can absorb light far below this gap.", "Spin–orbit coupling, which is left out, may change this gap.", "An atomic sphere holds only a third to three quarters of a 4d or 5d ion's spin.", "The remaining notes are on the crystal's structure and ground state.", "The gap in r²SCAN+U may be too narrow, but a U on Mo or W can also open a gap in a crystal that is really a metal.", "The magnetic orders were compared without spin–orbit coupling, which is strong on W, and can change which is lowest.", "r²SCAN+U can choose the wrong magnetic order, or give one to a crystal that really has none."], "structure": {"cell": {"a": 7.791, "b": 10.944, "c": 7.785}, "sites": [["Li", "2a", 0, 0, 0], ["Li", "8m", 0.25, 0.25, 0.2309], ["W", "2d", 0, 0, 0.5], ["Br", "4i", 0, 0.2484, 0], ["Br", "4j", 0, 0.2403, 0.5], ["Br", "8o", 0.2378, 0, 0.2607]], "relaxed_in": "r²SCAN+U (U = 3 eV on W)", "starting_structure": "a guess, made by putting other elements into a structure that a learned potential had relaxed, and scaling its cell"}, "values": {"band_gap_eV": 3.35, "gap_type": "direct", "least_direct_gap_eV": 3.35, "band_gap_with_spin_orbit_eV": null, "sizes_of_the_largest_moments_within_atomic_spheres_μB": {"W": 2.05}}, "ground_state": {"method": "r²SCAN+U", "program": "dft", "energy_above_hull_meV_per_atom": 0, "band_gap_eV": 4.15, "band_gap_with_spin_orbit_eV": 3.88, "magnetic_order": "antiferromagnetic"}, "notes_on_the_results": {"notes": ["HSE06 with spin–orbit coupling isn't set up here for magnets. The change that the coupling makes in r²SCAN+U would leave a gap of 3.08 eV, but what it does to this partly filled shell there needn't hold in HSE06."]}, "run_times": {"this_property": ["HSE06 single point with band energies (28 atoms, 12 k-points, bands at 5 k-points, spin-polarised): 80 s on 32 vCPUs (Intel Xeon).", "PBEsol+U single point (28 atoms, 9 k-points, spin-polarised): 20 s on 4 vCPUs (Intel Xeon).", "HSE06 single point (28 atoms, 12 k-points, spin-polarised): 39 s on 32 vCPUs (Intel Xeon).", "Together these used 65 vCPU-minutes."]}}